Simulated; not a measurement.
{"formula": "Na2MnSiO4(CO3)", "space_group": "P2_1/m", "property": "orbital make-up of the electronic states", "method": {"name": "r²SCAN+U (U = 1.7 eV on Mn), with Löwdin's projections of the states", "program": "our DFT code", "known_error": "In our tests on eleven compounds of Cr to Ni, VASP's U, which acts on other orbitals than our DFT code's, gave the d states 1 to 9 points more of the valence edge, in one made the lowest empty state another band's, and moved the d states' centre up by up to 0.4 eV and the anion's p down by up to 0.6 in the five where those were compared, while another choice of orbitals often changes a share by 10 to 60% of itself."}, "notes": ["Our DFT code projects the states on free atoms' orbitals, made orthogonal by Löwdin's method, and our own script averages over energy, so counts and shares are approximate.", "A shell's centre is the mean energy of the middle 80% of its filled states, over all its element's atoms, and its marks are the means around their 10% and 90% points. Its count includes its share of the bonds, so a formally empty shell has one too.", "What a shell has below the lowest energy that is counted, as in the 2s bands of N, O and F, is left out, so its count can be short.", "Energies are from the valence-band top, and states are counted down to −12 eV. A shell may have gaps between its marks, so its centre is a mean and needn't be a level. Weight in a distant band can pull a mark far out, and the centre too.", "The U lowers the filled states of the shell that it acts on and raises the empty ones, so these figures depend on its size.", "The shares of the highest filled and the lowest empty state are means over any states that are degenerate with them. Those within 0.3 eV can differ, since a flatter band nearby can outweigh that state.", "The rest of the states lies in shells that aren't named, such as most elements' outer s, or in no orbital, as between the atoms. Most metals' empty p shells aren't projected on, so their neighbours' counts and shares take in part of that weight.", "The remaining notes are on the crystal's structure and ground state.", "In our tests on oxides, the gap in r²SCAN with a U missed measured ones by 0.5 eV on average, and was about as often too wide as too narrow.", "r²SCAN+U can choose the wrong magnetic order, or give one to a crystal that really has none."], "values": {"filled_shells": {"Mn 3d": {"electrons_per_atom": 4.8, "centre_eV": -3.88, "lower_mark_eV": -6.2, "upper_mark_eV": -1.2}, "Si 3p": {"electrons_per_atom": 0.9, "centre_eV": -4.0, "lower_mark_eV": -5.4, "upper_mark_eV": -1.7}, "C 2p": {"electrons_per_atom": 1.4, "centre_eV": -6.14, "lower_mark_eV": -6.9, "upper_mark_eV": -4.3}, "O 2p": {"electrons_per_atom": 5.0, "centre_eV": -2.87, "lower_mark_eV": -6.6, "upper_mark_eV": -0.7}}, "shares_within_0.3_eV_of_the_valence_band_top_percent": {"O 2p": 96, "Mn 3d": 2, "the rest": 1}, "shares_within_0.3_eV_of_the_conduction_band_bottom_percent": {"Mn 3d": 50, "O 2p": 43, "Si 3p": 1, "the rest": 6}, "shares_of_the_highest_filled_state_percent": {"O 2p": 98, "Mn 3d": 1, "the rest": 1}, "shares_of_the_lowest_empty_state_percent": {"Mn 3d": 49, "O 2p": 44, "Si 3p": 1, "the rest": 6}}, "structure": {"cell": {"a": 5.12, "b": 6.363, "c": 8.881, "beta": 92.05}, "sites": [["Na", "4f", 0.2411, 0.0146, 0.2593], ["Mn", "2e", 0.2071, 0.25, 0.8475], ["Si", "2e", 0.7146, 0.25, 0.071], ["C", "2e", 0.2799, 0.25, 0.5809], ["O", "2e", 0.0503, 0.25, 0.6394], ["O", "2e", 0.3199, 0.25, 0.4449], ["O", "2e", 0.3971, 0.25, 0.0325], ["O", "2e", 0.4663, 0.25, 0.6863], ["O", "2e", 0.8665, 0.25, 0.9135], ["O", "4f", 0.2074, 0.5454, 0.8281]], "relaxed_in": "r²SCAN+U (U = 1.7 eV on Mn)", "starting_structure": "a calculated one from the Materials Project"}, "ground_state": {"method": "r²SCAN+U", "program": "our DFT code", "energy_above_hull_meV_per_atom": 32, "magnetic_order": "antiferromagnetic"}, "run_times": {"this_property": ["Our DFT code, r²SCAN+U single point with density of states (48 atoms, 48 k-points, 7×7×7 k-mesh for the density of states, spin-polarised): 6.0 min on 16 vCPUs (Intel Xeon)."]}}